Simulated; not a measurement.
{"formula": "KCu3Te2", "space_group": "C2/m", "property": "effective masses", "method": {"name": "r²SCAN without spin–orbit coupling or phonons, as the bare bands' conductivity masses, averaged over each edge's carriers at 300 K", "program": "The DFT code and BoltzTraP2 26.3.1", "known_error": "In our tests against HSE06 with spin–orbit coupling, r²SCAN's mean masses were 8% off for the electrons of 12 semiconductors and 13% off for the holes of nine, which were mostly too light."}, "notes": ["A carrier's mass is the harmonic mean over directions.", "The distance to the next band is the least at one k-point, among the states within 0.1 eV of the edge.", "Spin–orbit coupling on its heavy atoms can change the masses markedly.", "Coordinates of k are in the reciprocal axes of the conventional cell.", "The remaining notes are on the crystal's structure and ground state.", "r²SCAN puts Cu's and Ag's filled d levels too high, so such a compound's gap is typically 0.6 to 1.1 eV too narrow, and can close."], "values": {"electron_mass_mₑ": 0.19, "electron_masses_by_direction_mₑ": {"along b": 0.15, "normal to the ab plane": 0.19, "along a": 0.26}, "electron_density_of_states_mass_mₑ": 0.19, "effective_density_of_conduction_states_at_300_K_per_cm3": 2e+18, "conduction_bottom_at": "Γ", "distance_to_the_next_conduction_band_eV": 0.48, "hole_mass_mₑ": 0.44, "hole_masses_by_direction_mₑ": {"along b": 0.15, "at 10° from a": 3.0, "at 10° from the normal to the ab plane": 12}, "hole_density_of_states_mass_mₑ": 1.8, "effective_density_of_valence_states_at_300_K_per_cm3": 6.2e+19, "valence_top_at": "near k = (0.19, 0, −0.21)", "distance_to_the_next_valence_band_eV": 0.08}, "structure": {"cell": {"a": 16.455, "b": 4.233, "c": 8.694, "beta": 111.02}, "sites": [["K", "4i", 0.1312, 0, 0.0438], ["Cu", "4i", 0.0863, 0, 0.4147], ["Cu", "4i", 0.3004, 0, 0.5227], ["Cu", "4i", 0.4173, 0, 0.4094], ["Te", "4i", 0.2034, 0, 0.6993], ["Te", "4i", 0.4782, 0, 0.7513]], "relaxed_in": "r²SCAN", "starting_structure": "a measured one from the Crystallography Open Database"}, "ground_state": {"method": "r²SCAN", "program": "dft", "energy_above_hull_meV_per_atom": 20, "magnetic_order": "none"}, "notes_on_the_results": {"notes": ["The valence band comes within 0.02 eV of its top at Γ too."]}, "run_times": {"this_property": ["r²SCAN single point with band energies, 6 runs (12 atoms, 96 k-points): from 11 s (bands at 58 k-points) to 28 s (bands at 252 k-points) on 16 vCPUs (AMD EPYC), summing to 2.1 min.", "r²SCAN single point with band energies (12 atoms, 96 k-points, bands at 1 k-point): 16 s on 4 vCPUs (AMD EPYC).", "BoltzTraP2, band interpolation and Boltzmann transport (12 atoms, 4 bands, 678 irreducible k-points): 27 s on 4 vCPUs (AMD EPYC).", "Together these used 36 vCPU-minutes."]}}